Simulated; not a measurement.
{"formula": "CaZnAs", "space_group": "C2/m", "property": "Seebeck coefficient against doping and temperature", "of": {"carriers": "holes"}, "method": {"name": "Boltzmann equation at a constant relaxation time, on r²SCAN's bands with spin–orbit coupling", "program": "The DFT code and BoltzTraP2 26.3.1", "known_error": "In our tests on 18 doped crystals with gaps under 1 eV in r²SCAN, it missed 76 measured coefficients by 24 μV/K in the median, and nine in ten by under 100."}, "notes": ["BoltzTraP2 interpolated the bands from 555 k-points that symmetry leaves distinct, and misses further points near the edges by about 1 meV.", "The undoped values hang on the gap, and the coefficient above all on the assumption that electrons and holes have the same relaxation time. At 300 K they hold only for a perfect crystal, since a real one's defects can outnumber so few carriers. At 300 K the coefficient can be tens of μV/K off, since the sums count no state over 18 kT from the Fermi level.", "Each mass is that of one parabolic band with as many holes and the same conductivity or Seebeck coefficient. Those are of the holes alone, and count the undoped crystal's own among them.", "The values without an axis are for grains of all orientations side by side. In so low a symmetry the axes are the conductivity's principal ones, which are found anew at each doping and temperature.", "While one sign of carrier conducts, the coefficient depends on how the relaxation time changes with energy, and not on its length. The second set of values has scattering in proportion to the density of states, which in doped crystals missed measurements by more, nearly always falling short, and sometimes had the wrong sign.", "Doping only moves the Fermi level in the static crystal's bands, which is crude at 10²¹ per cm³. Phonon drag and polarons are left out, and whether the crystal can be so doped or so heated isn't calculated."], "caution": "Some of these results are doubtful; see the notes after them.", "values": {"net_doping_per_cm3": [1e+18, 1e+19, 1e+20, 1e+21], "seebeck_coefficient_microvolt_per_K": {"300 K": [484, 287, 108, 33], "600 K": [539, 374, 189, 62], "900 K": [94, 379, 242, 85]}, "seebeck_coefficient_with_scattering_by_density_of_states_microvolt_per_K": {"300 K": [454, 257, 76, 31], "600 K": [472, 322, 131, 49], "900 K": [40, 311, 178, 64]}, "seebeck_coefficient_by_axis_microvolt_per_K": {"best conducting": {"300 K": [472, 275, 98, 37], "600 K": [535, 355, 171, 67], "900 K": [182, 378, 227, 91]}, "second": {"300 K": [503, 305, 122, 30], "600 K": [541, 393, 204, 59], "900 K": [35, 378, 252, 84]}, "third": {"300 K": [514, 316, 129, 28], "600 K": [559, 422, 230, 47], "900 K": [-18, 386, 269, 65]}}, "conductivity_over_relaxation_time_1e18_per_ohm_m_s": {"300 K": [0.047, 0.48, 4.8, 38], "600 K": [0.048, 0.46, 4.6, 37], "900 K": [0.2, 0.48, 4.3, 35]}, "conductivity_over_relaxation_time_by_axis_1e18_per_ohm_m_s": {"best conducting": {"300 K": [0.093, 0.93, 8.6, 56], "600 K": [0.084, 0.81, 7.5, 55], "900 K": [0.28, 0.75, 6.6, 53]}, "second": {"300 K": [0.037, 0.38, 4.4, 42], "600 K": [0.045, 0.43, 4.5, 40], "900 K": [0.22, 0.48, 4.4, 38]}, "third": {"300 K": [0.012, 0.12, 1.5, 16], "600 K": [0.017, 0.16, 1.7, 15], "900 K": [0.1, 0.21, 1.9, 15]}}, "undoped_seebeck_coefficient_microvolt_per_K": {"300 K": -211, "600 K": -63, "900 K": -11}, "undoped_seebeck_coefficient_with_scattering_by_density_of_states_microvolt_per_K": {"300 K": -525, "600 K": -198, "900 K": -46}, "undoped_seebeck_coefficient_by_axis_microvolt_per_K": {"best conducting": {"300 K": 45, "600 K": 65, "900 K": 85}, "second": {"300 K": -572, "600 K": -204, "900 K": -71}, "third": {"300 K": 20, "600 K": -78, "900 K": -127}}, "undoped_conductivity_over_relaxation_time_1e18_per_ohm_m_s": {"300 K": 1.3e-05, "600 K": 0.014, "900 K": 0.2}, "undoped_conductivity_over_relaxation_time_by_axis_1e18_per_ohm_m_s": {"best conducting": {"300 K": 1.8e-05, "600 K": 0.019, "900 K": 0.26}, "second": {"300 K": 1.6e-05, "600 K": 0.017, "900 K": 0.22}, "third": {"300 K": 5.1e-06, "600 K": 0.0061, "900 K": 0.1}}, "undoped_carriers_of_each_sign_per_cm3": {"300 K": 110000000000000.0, "600 K": 1.4e+17, "900 K": 2.3e+18}, "fermi_level_below_the_valence_band_top_eV": {"300 K": [-0.09, -0.02, 0.07, 0.32], "600 K": [-0.22, -0.1, 0.05, 0.31], "900 K": [-0.3, -0.2, 0.0, 0.3]}, "conductivity_mass_in_electron_masses": {"300 K": [0.59, 0.59, 0.59, 0.74], "600 K": [0.61, 0.61, 0.62, 0.77], "900 K": [0.64, 0.65, 0.66, 0.8]}, "seebeck_mass_in_electron_masses": {"300 K": [0.93, 0.92, 0.85, 1.1], "600 K": [0.92, 0.92, 0.94, 1.0], "900 K": [0.97, 0.97, 0.99, 0.99]}, "highest_power_factor_over_relaxation_time_1e10_W_per_m_K2_s": {"300 K": 6.7, "600 K": 19, "900 K": 33}, "doping_at_that_power_factor_per_cm3": {"300 K": 5e+20, "600 K": 4e+20, "900 K": 4e+20}, "seebeck_coefficient_at_that_power_factor_microvolt_per_K": {"300 K": 55, "600 K": 108, "900 K": 143}, "with_a_coefficient_of_at_least_100_microvolt_per_K": {"highest_power_factor_over_relaxation_time_1e10_W_per_m_K2_s": {"300 K": 5.9}, "doping_at_that_power_factor_per_cm3": {"300 K": 6e+19}, "seebeck_coefficient_at_that_power_factor_microvolt_per_K": {"300 K": 144}}, "gap_of_these_bands_eV": 0.62}, "structure": {"cell": {"a": 10.035, "b": 4.213, "c": 6.537, "beta": 100.32}, "sites": [["Ca", "4i", 0.1211, 0, 0.2845], ["Zn", "4i", 0.3887, 0, 0.0662], ["As", "4i", 0.1743, 0, 0.7484]], "relaxed_in": "r²SCAN", "starting_structure": "a calculated one from the Open Quantum Materials Database"}, "ground_state": {"method": "r²SCAN", "program": "dft", "energy_above_hull_meV_per_atom": 80, "magnetic_order": "none"}, "notes_on_the_results": {"notes": ["The undoped crystal's own electrons and holes change the coefficient by 10 μV/K or more up to 10¹⁸ per cm³ at 600 K and up to 10¹⁹ at 900 K, and the second set's often at heavier doping and lower temperature too. Those values hang on the gap, and on giving electrons and holes the same relaxation time. r²SCAN usually makes a gap too narrow. HSE06 gives these bands a gap of 0.77 eV.", "The bands have a gap of 0.62 eV, against a gap of 0.63 eV without spin–orbit coupling.", "Within 0.3 eV of their top, the valence bands have maxima at the zone-boundary point k = (1, 0, 0) (one valley). Here k is in the reciprocal axes of the conventional cell. Valleys with a barrier of under 15 meV between them count as one.", "The highest power factor is sought among the dopings of 10¹⁷ to 10²¹ per cm³ that give the coefficient the carriers' own sign, and leave the Fermi level within 0.5 eV of the gap. At 300 K its coefficient is under 100 μV/K in size, so the carriers' own conduction of heat would leave a poor thermoelectric.", "The remaining notes are on the crystal's structure and ground state.", "At its size, the gap in r²SCAN is typically 20 to 40% too narrow, by our tests, and can be under half the real one."]}, "run_times": {"this_property": ["r²SCAN+SOC single point with band energies, 3 runs (6 atoms, 162 k-points): from 22 s (bands at 86 k-points) to 42 s (bands at 267 k-points) on 16 vCPUs (Intel Xeon), summing to 1.7 min.", "BoltzTraP2, band interpolation and Boltzmann transport (6 atoms, 5 bands, 555 irreducible k-points): 6 s on 4 vCPUs (AMD EPYC).", "BoltzTraP2, band interpolation and search for valleys (6 atoms, 5 bands, 555 irreducible k-points): 4 s on 4 vCPUs (AMD EPYC).", "Together these used 27 vCPU-minutes."]}}